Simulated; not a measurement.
{"material": "amorphous SiO₂/largely crystalline HfO₂ with an oxide layer of 75% Al and 25% Zr", "family": "dipole layers between amorphous silica and largely crystalline hafnia", "design": {"dopant": "Al", "codopant": "Zr", "share": 25}, "added_cations_1e14_per_cm2": {"Al": 5.44, "Zr": 1.81}, "method": "Learned potentials made this structure. NEP89 quenched the two films, and PET-MAD relaxed them, and then, with every mass set to 25 u, melted the middle of the stack at 5000 K, held it at 3200 K for 4.5 ps, cooled it to 1400 K in 9 ps and then to 100 K, and relaxed it. r²SCAN at 500 eV (PAW, Γ point, dipole correction) then relaxed it for up to 12 steps, towards 0.12 eV/Å. Atoms tagged 0 stayed where the potentials put them, and those tagged 2 moved as one body. The undoped stacks' and crystalline oxides' values were calculated beforehand in the DFT code, with the same PAW files. A threshold shift is the vacuum step of a blank, which is the same stack with a layer of HfO₂, less this stack's.", "check_against_measurements": "This method missed its check: for six elements, differences between mean shifts were 0.32 V off, where 0.25 was allowed and predicting no change gives 0.44. That supports a large change's direction, and not its size. The other quantities are unchecked. Measured with Al alone, in other stacks: +40 mV for each 10¹⁴/cm² (Suarez-Segovia et al., IEEE Electron Device Letters), and +0.12 V for 0.56 nm of its oxide (Zheng et al., IEEE Transactions on Electron Devices, 2022). No measured shift was compared for Zr.", "limits": "There is no silicon channel, gate metal or fixed charge, and the layer was put at the interface by hand. The potentials have no explicit long-range electrostatics. PET-MAD's energies favour large dipoles more than r²SCAN's do, so it probably exaggerates differences between layers. The slab's free faces can set its gap. The melt's height is fixed by an assumed volume for each oxide, which the added thickness mostly repeats.", "note": "This is one small glass. Its step scatters from glass to glass by 0.6 to 1.2 V, depending on the layer, so only the mean of many is a prediction. A state's shares are as the DFT code divides it among the atoms, and another division would give other shares.", "zero_of_the_shifts": "The blank only adds HfO₂ to HfO₂, which should shift nothing, yet its vacuum step lies 0.26 ± 0.05 V from that of the stack with no layer, for an unknown cause. So the zero of these shifts is unsure by about that much, and those from the blank were mostly more negative than the measured ones.", "threshold_shift_of_all_cells_V": {"mean": 0.137, "standard_error": 0.077, "cells": 126, "mean_from_the_stack_with_no_layer": 0.397}, "r2SCAN": {"vacuum_step_hafnia_less_silica_eV": -3.136, "slab_gap_eV": 3.104, "highest_filled_state_shares": {"O": 0.96, "Si": 0.02, "Hf": 0.01, "Zr": 0.0, "Al": 0.01}, "lowest_empty_state_shares": {"O": 0.4, "Si": 0.0, "Hf": 0.6, "Zr": 0.0, "Al": 0.0}, "threshold_shift_V": 1.51, "largest_force_left_eV_per_angstrom": 0.114, "dopants": {"Al": {"effective_coordination_number": 4.44, "oxygen_bond_angstrom": 1.814, "share_of_its_oxygens_on_Si": 0.28, "share_of_its_oxygens_on_Hf": 0.72}, "Zr": {"effective_coordination_number": 4.89, "oxygen_bond_angstrom": 2.093, "share_of_its_oxygens_on_Si": 0.17, "share_of_its_oxygens_on_Hf": 0.83}}, "Si_O_Si_bridges": 42, "oxygens_on_one_Si": 12, "O_O_bonds": 0}, "structure_from_the_learned_potentials": {"cell_angstrom": [10.5, 10.5, 29.0], "elements": "O Si O O O O O O O O O O O Si Si Si O O Si Si O O O O Si Si O Si Si O Si O Si O O O O Si O Si Si O O O Si O O O O O Si O O O O O O O Si O Si O Si O O Si Si Si Si O O O O Hf O O O Hf O O O Hf O O Hf O O Hf Hf O O Hf O O O O Hf O O O O Hf Hf O Hf O Hf Hf O Hf O O O Hf O O Hf O O Hf O O O Hf Hf O Hf O O O O Hf Hf O O Hf O O O O O Hf O O Zr Al O O O O O Al O Al O Zr O O O O Al O Al Al O", "tags": "100110001110111100110010000011100110110001111101011010011110000111001100121121222111221122211111122121222221211212221121221121112212211221112221111111111111111111111", "positions_angstrom": [[10.011, 7.194, 12.25], [8.002, 7.991, 6.22], [7.133, 3.147, 7.59], [7.847, 6.551, 9.661], [0.11, 3.418, 10.428], [8.863, 3.274, 5.683], [6.727, 7.056, 5.833], [1.797, 2.548, 8.669], [8.324, 3.329, 11.685], [5.746, 3.209, 11.86], [2.684, 5.462, 11.259], [3.029, 1.208, 6.755], [8.86, 9.536, 12.848], [6.076, 9.248, 14.978], [9.915, 3.157, 11.853], [5.476, 3.348, 13.472], [7.755, 9.486, 5.558], [6.931, 1.698, 5.334], [8.22, 0.313, 13.585], [4.459, 8.817, 12.579], [6.109, 5.636, 7.966], [7.339, 0.576, 7.694], [0.466, 7.011, 16.501], [2.779, 5.827, 8.571], [5.842, 5.8, 6.378], [6.678, 1.872, 8.461], [9.803, 2.257, 8.138], [6.895, 0.259, 6.135], [4.456, 8.84, 9.636], [5.88, 8.995, 13.4], [2.851, 2.092, 13.647], [10.271, 7.116, 8.351], [10.006, 3.238, 6.82], [2.292, 1.366, 12.25], [7.788, 10.398, 17.706], [5.298, 10.439, 6.137], [9.104, 1.37, 14.548], [7.067, 2.339, 11.517], [10.113, 4.796, 7.266], [2.876, 5.554, 6.971], [8.895, 7.682, 9.009], [7.058, 1.857, 9.994], [2.395, 1.19, 14.916], [4.705, 9.514, 11.096], [9.828, 8.711, 11.795], [10.229, 1.619, 12.289], [8.03, 8.326, 7.804], [5.046, 5.826, 10.21], [1.516, 6.285, 6.386], [7.412, 10.266, 14.967], [0.944, 0.677, 11.684], [4.183, 9.732, 8.303], [7.284, 1.062, 12.501], [0.881, 2.665, 6.171], [4.234, 6.1, 6.248], [9.281, 8.687, 10.241], [0.703, 9.602, 11.93], [3.253, 7.806, 9.939], [3.423, 6.185, 10.031], [3.01, 3.944, 6.778], [10.464, 6.344, 6.927], [6.355, 4.455, 5.563], [4.367, 0.51, 7.341], [10.236, 4.168, 13.065], [0.648, 0.833, 10.08], [6.243, 6.498, 9.321], [2.219, 2.569, 7.09], [7.271, 3.165, 5.978], [0.402, 2.243, 9.344], [5.796, 8.045, 9.194], [9.401, 7.14, 5.921], [5.075, 1.674, 8.243], [5.331, 7.272, 17.944], [9.045, 10.102, 23.238], [3.804, 1.741, 20.037], [9.753, 1.529, 17.74], [5.544, 8.638, 21.845], [8.835, 6.048, 19.584], [2.045, 0.861, 21.658], [2.046, 3.386, 21.847], [7.295, 0.895, 23.614], [5.351, 5.877, 19.466], [9.99, 9.843, 16.414], [5.289, 4.763, 17.546], [7.294, 7.52, 22.135], [3.793, 6.146, 23.606], [3.842, 7.379, 20.044], [7.02, 3.592, 17.842], [2.045, 10.103, 23.24], [3.796, 8.954, 23.666], [9.043, 0.856, 21.656], [5.79, 0.815, 19.568], [0.238, 2.034, 19.994], [10.321, 4.01, 16.132], [7.877, 2.389, 16.474], [7.191, 7.291, 19.998], [8.672, 3.44, 14.843], [3.795, 0.896, 23.61], [2.045, 8.636, 21.848], [2.598, 9.804, 18.442], [5.546, 6.112, 21.653], [2.024, 6.158, 19.54], [3.795, 2.271, 22.139], [9.045, 3.381, 21.85], [5.545, 4.855, 23.235], [7.292, 3.706, 23.665], [3.793, 7.522, 22.137], [0.319, 3.193, 17.907], [7.294, 8.954, 23.662], [3.175, 5.579, 13.197], [7.442, 2.053, 19.815], [0.296, 3.703, 23.665], [0.204, 7.08, 19.957], [5.546, 10.104, 23.238], [9.046, 8.633, 21.847], [0.292, 6.144, 23.615], [7.007, 8.645, 18.369], [5.18, 9.617, 18.708], [9.048, 6.105, 21.654], [1.871, 0.809, 19.538], [2.039, 6.11, 21.656], [3.795, 3.705, 23.665], [2.239, 2.372, 18.132], [9.345, 5.858, 16.493], [0.294, 7.516, 22.14], [3.691, 4.652, 19.545], [9.017, 0.626, 19.462], [8.6, 7.229, 17.912], [0.295, 8.952, 23.666], [7.294, 6.147, 23.606], [5.37, 2.323, 18.2], [2.044, 4.854, 23.238], [7.294, 2.268, 22.14], [7.043, 4.809, 19.568], [7.389, 9.907, 19.99], [0.295, 2.268, 22.139], [5.545, 3.388, 21.844], [4.787, 9.864, 15.715], [6.936, 3.215, 14.111], [2.499, 7.284, 17.936], [5.547, 0.862, 21.658], [9.045, 4.853, 23.239], [0.293, 0.893, 23.61], [2.117, 8.902, 15.833], [0.767, 8.921, 17.444], [10.35, 5.946, 13.366], [3.632, 6.438, 15.452], [0.98, 4.667, 19.013], [9.076, 4.513, 18.247], [9.064, 5.74, 14.564], [1.457, 6.356, 14.055], [8.728, 0.672, 16.345], [3.316, 9.572, 13.383], [2.023, 7.142, 15.587], [0.214, 9.982, 19.276], [5.501, 6.054, 15.94], [4.503, 2.105, 13.795], [6.523, 7.867, 15.777], [5.011, 4.823, 14.03], [2.526, 3.673, 13.568], [3.828, 8.427, 18.468], [4.161, 7.232, 12.63], [3.804, 3.049, 18.728], [3.154, 10.105, 15.012], [7.422, 4.921, 16.24]]}, "structure_after_r2SCAN": {"cell_angstrom": [10.5, 10.5, 29.0], "elements": "O Si O O O O O O O O O O O Si Si Si O O Si Si O O O O Si Si O Si Si O Si O Si O O O O Si O Si Si O O O Si O O O O O Si O O O O O O O Si O Si O Si O O Si Si Si Si O O O O Hf O O O Hf O O O Hf O O Hf O O Hf Hf O O Hf O O O O Hf O O O O Hf Hf O Hf O Hf Hf O Hf O O O Hf O O Hf O O Hf O O O Hf Hf O Hf O O O O Hf Hf O O Hf O O O O O Hf O O Zr Al O O O O O Al O Al O Zr O O O O Al O Al Al O", "tags": "100110001110111100110010000011100110110001111101011010011110000111001100121121222111221122211111122121222221211212221121221121112212211221112221111111111111111111111", "positions_angstrom": [[9.789, 7.297, 12.284], [8.002, 7.991, 6.22], [7.133, 3.147, 7.59], [7.85, 6.55, 9.665], [0.018, 3.462, 10.412], [8.863, 3.274, 5.683], [6.727, 7.056, 5.833], [1.797, 2.548, 8.669], [8.157, 3.432, 11.67], [5.561, 3.292, 11.788], [2.634, 5.47, 11.237], [3.029, 1.208, 6.755], [8.626, 9.628, 12.804], [5.845, 9.366, 14.985], [9.752, 3.238, 11.804], [5.259, 3.482, 13.387], [7.755, 9.486, 5.558], [6.931, 1.698, 5.334], [8.008, 0.408, 13.541], [4.281, 8.896, 12.565], [6.109, 5.636, 7.966], [7.339, 0.576, 7.694], [0.104, 7.153, 16.408], [2.779, 5.827, 8.571], [5.842, 5.8, 6.378], [6.678, 1.872, 8.461], [9.803, 2.257, 8.138], [6.895, 0.259, 6.135], [4.443, 8.85, 9.633], [5.688, 8.989, 13.435], [2.639, 2.223, 13.677], [10.271, 7.116, 8.351], [10.006, 3.238, 6.82], [2.077, 1.498, 12.297], [7.396, 10.49, 17.641], [5.298, 10.439, 6.137], [8.864, 1.476, 14.518], [6.902, 2.433, 11.487], [10.113, 4.796, 7.266], [2.876, 5.554, 6.971], [8.895, 7.682, 9.009], [7.018, 1.882, 10.0], [2.21, 1.3, 14.936], [4.618, 9.554, 11.094], [9.654, 8.804, 11.798], [10.008, 1.694, 12.263], [8.03, 8.326, 7.804], [5.038, 5.84, 10.218], [1.516, 6.285, 6.386], [7.168, 10.39, 14.927], [0.763, 0.763, 11.72], [4.183, 9.732, 8.303], [7.053, 1.172, 12.5], [0.881, 2.665, 6.171], [4.234, 6.1, 6.248], [9.226, 8.74, 10.219], [0.514, 9.698, 12.019], [3.246, 7.806, 9.926], [3.42, 6.185, 10.019], [3.01, 3.944, 6.778], [10.464, 6.344, 6.927], [6.355, 4.455, 5.563], [4.367, 0.51, 7.341], [10.052, 4.251, 13.029], [0.573, 0.884, 10.113], [6.242, 6.505, 9.32], [2.219, 2.569, 7.09], [7.271, 3.165, 5.978], [0.387, 2.282, 9.342], [5.8, 8.059, 9.243], [9.401, 7.14, 5.921], [5.075, 1.674, 8.243], [4.926, 7.358, 17.88], [8.61, 10.161, 23.175], [3.382, 1.811, 19.979], [9.355, 1.601, 17.692], [5.11, 8.697, 21.782], [8.408, 6.138, 19.52], [1.61, 0.92, 21.595], [1.611, 3.446, 21.783], [6.86, 0.954, 23.551], [4.948, 5.95, 19.386], [9.634, 9.964, 16.349], [4.951, 4.88, 17.456], [6.859, 7.579, 22.071], [3.358, 6.205, 23.543], [3.431, 7.462, 19.978], [6.648, 3.682, 17.765], [1.61, 10.162, 23.176], [3.361, 9.013, 23.603], [8.608, 0.915, 21.592], [5.375, 0.892, 19.495], [-0.19, 2.116, 19.946], [9.992, 4.118, 16.117], [7.519, 2.498, 16.392], [6.754, 7.372, 19.928], [8.438, 3.53, 14.764], [3.36, 0.955, 23.546], [1.61, 8.696, 21.784], [2.2, 9.864, 18.424], [5.111, 6.172, 21.59], [1.616, 6.256, 19.468], [3.36, 2.33, 22.076], [8.61, 3.44, 21.787], [5.11, 4.914, 23.172], [6.857, 3.765, 23.602], [3.358, 7.581, 22.073], [-0.086, 3.262, 17.874], [6.859, 9.013, 23.598], [2.929, 5.679, 13.183], [7.031, 2.13, 19.757], [-0.139, 3.762, 23.602], [-0.207, 7.137, 19.908], [5.111, 10.164, 23.175], [8.612, 8.692, 21.784], [-0.143, 6.203, 23.552], [6.604, 8.715, 18.262], [4.771, 9.697, 18.646], [8.613, 6.164, 21.591], [1.441, 0.872, 19.482], [1.604, 6.169, 21.593], [3.361, 3.764, 23.601], [1.818, 2.413, 18.084], [9.011, 5.96, 16.44], [-0.14, 7.575, 22.077], [3.302, 4.719, 19.46], [8.592, 0.69, 19.389], [8.236, 7.322, 17.872], [-0.139, 9.012, 23.603], [6.859, 6.206, 23.543], [4.966, 2.436, 18.158], [1.61, 4.913, 23.175], [6.859, 2.328, 22.077], [6.637, 4.892, 19.504], [6.969, 9.987, 19.914], [-0.14, 2.327, 22.076], [5.11, 3.447, 21.781], [4.545, 9.988, 15.689], [6.713, 3.373, 14.032], [2.124, 7.347, 17.844], [5.113, 0.921, 21.594], [8.61, 4.912, 23.175], [-0.142, 0.952, 23.547], [1.839, 9.009, 15.779], [0.409, 9.036, 17.347], [10.109, 6.018, 13.353], [3.363, 6.565, 15.431], [0.642, 4.755, 18.9], [8.703, 4.587, 18.231], [8.788, 5.798, 14.51], [1.199, 6.433, 14.054], [8.351, 0.779, 16.286], [3.159, 9.716, 13.339], [1.736, 7.234, 15.58], [-0.203, 10.055, 19.211], [5.221, 6.176, 15.892], [4.292, 2.255, 13.764], [6.291, 8.043, 15.892], [4.781, 4.952, 13.959], [2.282, 3.793, 13.639], [3.435, 8.499, 18.402], [3.91, 7.332, 12.642], [3.378, 3.106, 18.668], [2.917, 10.196, 14.97], [7.108, 5.055, 16.209]]}, "run_times": ["melt and quench of 2 cells with the learned potential PET-MAD, 64 runs (165 atoms): 2,112 to 6,407 s each on 4 vCPUs (AMD EPYC, Intel Xeon).", "r²SCAN relaxation, 128 runs (165 atoms): 99 to 1,020 s each on 16 vCPUs (AMD EPYC, Intel Xeon).", "HSE06 single point, 3 runs (165 atoms): 383 to 416 s each on 16 vCPUs (AMD EPYC)."]}